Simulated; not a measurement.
{"formula": "Fe3Sn7", "space_group": "Im-3m", "property": "relaxed structure and formation energy", "method": {"name": "r²SCAN", "program": "dft", "known_error": "On magnetic metals in our tests, it missed measured formation enthalpies by 0.08 eV per atom and volumes by 2% on average. Its competing phases and elements may have used any of our builds. Put on one zero, their energies agreed within 0.13 meV per atom in nine of ten, but about one magnetic run in fifty ended in another state."}, "notes": ["A learned potential took the relaxation's first steps, and DFT finished it. No distortion of lower symmetry was looked for, except any that an order of spins or orbitals brings, so the crystal may be unstable against one.", "The values with spin–orbit coupling rest on a further run, with no atom moved and the spins started along c. All the others leave it out.", "The hull is built from a list of measured and predicted phases of these elements, in the same method. Most of those were relaxed by a learned potential and then loosely by DFT, which in a few left the potential's cell as it was.", "In our tests the cohesive energies of 22 transition metals missed by 0.4 eV per atom on average, and a compound carries its elements' errors in proportion.", "The states at the Fermi level are averaged over about 0.1 eV.", "A label such as Sn1 counts that element's sites, in the structure's order.", "The formation energy is relative to ferromagnetic bcc Fe and grey Sn.", "Our list of phases has no other structure of this formula, so none was compared.", "r²SCAN puts the magnetic metals Cr, Fe and Co too low in energy beside many of their compounds, so one that has been made can seem unstable, most of all where that element is among its competing phases. In our tests, the formation energies of CoSb, Co₂P, Zr₂Co, HfCo₂, FeGe, FeSi and Cr₃Si lay about 0.1 to 0.2 eV per atom above measured ones, but those of Pt's alloys with Cr or Fe (CrPt₃, FePt, FePt₃ and Fe₃Pt) lay about as far below. r²SCAN puts grey tin, the reference for Sn, about 0.1 eV per atom too far below white tin, the metal (against the real difference in Mehl et al., arXiv:2010.07168). So a metal's formation energy can be about 0.1 eV too high for each Sn atom, as our fit to measured intermetallics also finds, with a wide scatter. That changes its energy above the hull only where elemental Sn is a competing phase.", "A non-collinear magnetic order, of which none was calculated, may be lower.", "r²SCAN can give a metal moments that are too large, or that the real one lacks, and can choose the wrong order."], "caution": "Some of these results are doubtful; see the notes after them.", "structure": {"cell": {"a": 9.434}, "sites": [["Fe", "12e", 0.363, 0, 0], ["Sn", "12d", 0.25, 0, 0.5], ["Sn", "16f", 0.1623, 0.1623, 0.1623]], "relaxed_in": "r²SCAN", "before_relaxation": {"source": "a calculated one from the Alexandria database", "space_group": "Im-3m", "cell": {"a": 9.252}, "sites": [["Fe", "12e", 0.3493, 0, 0], ["Sn", "12d", 0.25, 0, 0.5], ["Sn", "16f", 0.1603, 0.1603, 0.1603]]}}, "values": {"formation_energy_eV_per_atom": 0.228, "energy_above_hull_meV_per_atom": 228, "cohesive_energy_eV_per_atom": 3.45, "band_gap_eV": 0.0, "states_at_fermi_level_per_eV_per_atom": 0.62, "unenhanced_sommerfeld_coefficient_mJ_per_K2_per_mol_of_atoms": 1.47, "density_g_per_cm3": 7.9, "volume_Å3_per_atom": 20.99, "magnetic_order": "antiferromagnetic", "kind_of_order_is_decided_in_this_method": true, "net_moment_μB_per_formula_unit": 0.0, "formation_energy_with_spin_orbit_eV_per_atom": 0.23, "band_gap_with_spin_orbit_eV": 0.0, "states_at_fermi_level_with_spin_orbit_per_eV_per_atom": 0.62, "dimensions_of_bonding": 3, "is_polar": false, "nearest_neighbours_Å": {"Fe–Fe": 2.58, "Fe–Sn": 2.69, "Sn–Sn": 2.87}, "neighbours": {"Fe": "1 Fe at 2.58 Å and 8 Sn (4 at 2.69 and 4 at 2.88 Å)", "Sn1": "4 Fe at 2.69 Å and 4 Sn at 3.34 Å", "Sn2": "4 Sn (1 at 2.87 and 3 at 3.06 Å) and 3 Fe at 2.88 Å"}, "lowest_mixture_of_other_formulas": [{"formula": "Sn", "share_of_atoms": 0.7}, {"formula": "Fe", "share_of_atoms": 0.3}], "energy_above_that_mixture_meV_per_atom": 228}, "notes_on_the_results": {"notes": ["The relaxed crystal is itself among the listed phases, one built by analogy with a form of Ru₃Sn₇.", "In its magnetic order, a distortion strains the crystal by up to 0.3% and shifts atoms by up to 0.02 Å, which is averaged out in the structure that is given."]}, "run_times": {"relaxation_and_ground_state": ["The learned potential PET-OMat, first guess at the structure, which DFT may not use (20 atoms): 8 s on 4 vCPUs (AMD EPYC).", "r²SCAN single point, 12 runs: from 7 s (20 atoms, 3×3×3 k-mesh, spin-polarised) to 2.3 min (40 atoms, 108 k-points, spin-polarised) on 4 vCPUs, summing to 14 min.", "r²SCAN single point, 7 runs (spin-polarised): from 12 s (40 atoms, 54 k-points, light settings) to 3.7 min (20 atoms, 6×6×6 k-mesh) on 16 vCPUs, summing to 6.6 min.", "r²SCAN single point (40 atoms, 54 k-points, spin-polarised, light settings): 4 s on one H100 GPU.", "r²SCAN relaxation (20 atoms, 5×5×5 k-mesh, spin-polarised, 6 steps): 4 s on one H100 GPU.", "r²SCAN relaxation (40 atoms, 54 k-points, spin-polarised, 6 steps): 6.6 min on 16 vCPUs (Intel Xeon).", "r²SCAN relaxation, 2 runs (20 atoms, 5×5×5 k-mesh, spin-polarised, 6 steps): 72 s to 8.0 min each on 4 vCPUs (Intel Xeon).", "r²SCAN single point with band energies (40 atoms, 108 k-points, bands at 54 k-points, spin-polarised): 4.0 min on 16 vCPUs (AMD EPYC).", "r²SCAN single point with density of states (40 atoms, 3×3×3 k-mesh, 6×6×6 k-mesh for the density of states, spin-polarised): 4 s on one H100 GPU.", "r²SCAN+SOC single point with density of states (40 atoms, 3×3×3 k-mesh, 6×6×6 k-mesh for the density of states): 71 s on one H100 GPU.", "Together these used 6.1 vCPU-hours and 83 s of an H100."]}}